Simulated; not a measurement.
{"formula": "Nb4VGe3", "space_group": "I4/mcm", "property": "Bader charges", "method": {"name": "r²SCAN, with Bader's analysis of the density", "program": "our DFT code", "known_error": "In our tests on over 100 crystals, our DFT code's and VASP's mean charges of an element differed by 0.01 e in the median, and by about 0.3 e at most, in perchlorates, where our DFT code's match a calculation with all the electrons."}, "notes": ["Sites are numbered by element in the order of the structure's list, and are given only where an element's atoms differ by 0.05 e or more.", "A Bader charge is not an oxidation state: in a salt it's usually smaller, and in an alloy it also counts how the atoms share the space.", "Our own script averages the atoms' charges, and gives any maximum of the density on a bond between two like atoms of a non-metal or metalloid to those atoms.", "Electrons between the atoms, as in an electride, count as an atom's unless the density has a maximum there."], "caution": "The crystal's structure or ground state is in some doubt; see the notes after the results.", "structure": {"cell": {"a": 10.116, "c": 5.017}, "sites": [["Nb", "16k", 0.079, 0.2224, 0], ["V", "4b", 0, 0.5, 0.25], ["Ge", "4a", 0, 0, 0.25], ["Ge", "8h", 0.1582, 0.6582, 0]], "relaxed_in": "r²SCAN", "starting_structure": "a calculated one, made by putting other elements into a structure from the Materials Project or the Crystallography Open Database and relaxing it with the learned potential PET-OMat"}, "values": {"mean_charges_e": {"Nb": 0.74, "V": 0.7, "Ge": -1.23}, "charges_of_unlike_sites_e": {"Ge1": -1.07, "Ge2": -1.31}, "mean_basin_volumes_Å3": {"Nb": 15.4, "V": 11.7, "Ge": 18.3}}, "ground_state": {"method": "r²SCAN", "program": "our DFT code", "energy_above_hull_meV_per_atom": 0, "magnetic_order": "antiferromagnetic"}, "notes_on_the_results": {"notes": ["The remaining notes are on the crystal's structure and ground state.", "Only some starts reach its moments, and DFT often gives such a metal moments that the real one lacks, so this one's may not be real."]}, "run_times": {"this_property": ["Our DFT code, r²SCAN single point with Bader charges (16 atoms, 360 k-points, spin-polarised): 94 s on 16 vCPUs (AMD EPYC)."]}}